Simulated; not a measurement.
{"property": "how strain changes a hop's barrier", "host": "quartz-type GeO2", "formula": "GeO2", "defect": "Cl on a site of O paired with a vacancy of O", "symbol": "Cl_O–v_O", "method": "Plane-wave PAW DFT, in a supercell of 126 sites with one k-point away from Γ, Gaussian smearing of 0.01 eV and no symmetry, at 0 K and without vibrations, dispersion or spin–orbit coupling. The starts are the lowest form and the highest saddle of the lowest path for long-range travel that a search with elastic bands had found in r²SCAN, without strain and with an older build. That path keeps the vacancy within 4.9 Å of the guest. r²SCAN relaxed the atoms to 0.005 eV/Å without strain, and to 0.01 at each strain of the series. The saddle, to twice those forces, came from a minimum-mode search that tested its curvature and order once but not its ends, and was mostly followed by relaxations across that mode and our own Newton steps along it. HSE06 and PBEsol each moved the atoms again, without strain. Each method has its own lattice and elastic constants, and its cutoff's middle is 570 eV in r²SCAN, 510 eV in HSE06 and 510 eV in PBEsol. Each relaxed cell was searched for lower electronic states. A strained one starts from the unstrained structure and magnetic order, so another form may come lower under strain. Dipoles come from the stress less the perfect supercell's, averaged over the defect's own symmetry. Charged formation energies have Kumagai and Oba's correction, with r²SCAN's static permittivity and its slope in the strain. Their dipoles take the band edge's own slope, in place of the program's estimated offset. A barrier is a plain difference of energies.", "known_error": "This kind missed its check against measurements. The main methods missed five measured migration volumes, all small, by 93% of their mean size on average. Only one was in a host with a gap, germanium, where r²SCAN has the right sign but over twice the size. No saddle's anisotropy was checked. A migration volume can depend on the supercell's size, mostly in oxides and Ge. In r²SCAN a larger supercell changed 13 of 77 migration volumes by over 10% and 0.5 Å³, with a median of 19% among those. Ten of them were among the 32 in oxides, and two among the five in Ge.", "definitions": "Strain and stress are positive in tension. The conventional cell's a lies along x and its b in the plane of x and y, and tensors are listed as xx, yy, zz, yz, xz and xy. The elastic dipole is minus the formation energy's slope in the strain, with the atoms' chemical potentials fixed. The relaxation volume is that energy's slope in the pressure, where 1 Å³ is 6.24 meV/GPa. It's the crystal's change of volume at a fixed number of sites. An atom's listed neighbours are only its nearest, and may leave out bonds that are over about a tenth longer. So these volumes and the series leave out the new site that a vacancy's atom may take elsewhere, which its formation volume and enthalpy would include. A charged defect's values depend on where its electrons go, and have the Fermi level tied to the valence band's top unless they name the conduction band. Where a strain splits either edge, dipoles and slopes take its mean. The barrier is the saddle's energy over the lowest form's, which needn't lie beside it, and leaves out the defect's formation. The migration dipole is the saddle's less the mean over the lowest form's orientations, and a positive migration volume means that pressure raises the barrier. Under biaxial strain the crystal is a film on the named plane with a free face, and under uniaxial stress a bar along the named direction with free sides, both by linear elasticity. Slopes are for the printed orientation under each equivalent plane or direction. The series takes at each sign the one that lowers the energy most, as if the defect could turn, and does so for the form and the saddle separately, so it gives the easiest copy of this hop, which needn't be enough for long-range travel. The barrier's slopes hold only while a strain splits the lowest form's orientations by less than kT.", "notes": ["Another saddle on the path lay within 0.15 eV of this one, and could become the highest under strain.", "Another path's top lay within 0.15 eV of this saddle, and could come lower under strain.", "This charge needn't be the stable one at a given Fermi level.", "Without strain, one such path runs only along one line, or any equivalent one, and the search found none as low that spreads further."], "host_crystal": {"space_group": "P3_121", "a_b_c_Å": {"r²SCAN": [4.987, 4.987, 5.675], "HSE06": [5.066, 5.066, 5.698], "PBEsol": [4.989, 4.989, 5.691]}, "volume_per_atom_Å3": {"r²SCAN": 13.58, "HSE06": 14.07, "PBEsol": 13.63}, "bulk_modulus_GPa": {"r²SCAN": 40, "HSE06": 37, "PBEsol": 36}, "elastic_constants_in_r²SCAN_GPa": {"C11": 62, "C12": 24, "C13": 25, "C33": 111, "C44": 34, "C66": 19}, "band_gap_eV": {"r²SCAN": 4.22, "HSE06": 5.51, "PBEsol": 3.38}, "gap_under_pressure_meV_per_GPa": {"r²SCAN": 41.7, "HSE06": 56.0, "PBEsol": 31.1}}, "lowest_form": {"charge": 1, "net_spin_μB": 0, "structure_in_r²SCAN": {"point_group_within_0.1_Å": "1", "in_words": "One Cl has 1 Ge at 2.14 Å, and lies 0.43 Å from a site of O, which in the perfect crystal has 2 neighbours at a mean 1.75 Å. One Ge lies between the sites, with 2 O at 1.73 to 1.74 Å, 1 O at 2.04 Å and 1 Ge at 2.48 Å. A site of Ge, which in the perfect crystal has 4 neighbours at a mean 1.75 Å, is empty, with 1 O at 1.64 Å, 1 Cl at 1.71 Å and 1 O at 1.98 Å from its middle. A site of O, which in the perfect crystal has 2 neighbours at a mean 1.75 Å, is empty, with 1 Ge at 1.75 Å from its middle. The host's other largest moves are O by 0.59 Å and O by 0.31 Å.", "nearest_atoms_Å": ["Ge 0.03 -1.02 0.69", "Cl -0.08 0.87 -1.48", "O 1.73 -0.69 0.63", "O -0.25 -2.07 -0.67", "Ge -2.03 0.02 1.61", "O -0.16 -2.55 2.03", "Ge 1.39 2.25 -2.20"]}, "Bader_charges_and_volumes_in_r²SCAN": "Cl -0.55 e and 26.7 Å³; Ge +1.77 e and 12.6 Å³; the perfect host's Ge +2.56 e and 7.6 Å³; the perfect host's O -1.28 e and 16.6 Å³", "elastic_dipole_eV": {"r²SCAN": [-0.3, 0.4, 1.2, -0.1, 2.4, 2.3], "HSE06": [-1.1, -0.3, 0.7, 0.0, 2.2, 2.7], "PBEsol": [-0.4, 0.1, 0.9, 0.1, 2.2, 2.0]}, "relaxation_volume_Å3": {"r²SCAN": 1.0, "HSE06": -1.9, "PBEsol": 0.2}, "relaxation_volume_with_the_Fermi_level_at_the_conduction_band_Å3": {"r²SCAN": 7.7, "HSE06": 7.1, "PBEsol": 5.1}}, "saddle": {"charge": 1, "net_spin_μB": 0, "structure_in_r²SCAN": {"point_group_within_0.1_Å": "2", "in_words": "One Cl lies between the sites, with 2 Ge at 2.44 to 2.45 Å, 2 Ge at 2.87 to 2.88 Å and 2 O at 2.93 Å. A site of O, which in the perfect crystal has 2 neighbours at a mean 1.75 Å, is empty, with 1 Ge at 1.62 Å and 1 Ge at 1.92 Å from its middle. A second has the same distances. The host's other largest moves are O by 0.31 Å and O by 0.31 Å.", "nearest_atoms_Å": ["Cl 0.03 -0.05 0.00", "Ge 0.53 -0.74 2.75", "Ge 0.38 -0.82 -2.75", "Ge 1.52 1.64 0.94", "Ge -2.18 -0.50 -0.95", "O 2.64 1.24 -0.34", "O -2.40 -1.66 0.34"]}, "Bader_charges_and_volumes_in_r²SCAN": "Cl -0.52 e and 23.3 Å³", "elastic_dipole_eV": {"r²SCAN": [0.9, -0.2, -1.2, 1.0, 1.7, 1.0], "HSE06": [-0.4, -0.8, -2.9, 0.7, 1.2, 0.3], "PBEsol": [0.7, -0.2, -1.2, 0.8, 1.4, 0.8]}, "relaxation_volume_Å3": {"r²SCAN": 0.4, "HSE06": -4.5, "PBEsol": 0.1}, "relaxation_volume_with_the_Fermi_level_at_the_conduction_band_Å3": {"r²SCAN": 7.1, "HSE06": 4.5, "PBEsol": 5.1}}, "hop": {"largest_moves_between_its_ends": "Cl by (-0.4, -0.2, -2.7) Å, Ge by (0.6, -0.2, -0.5) Å and Ge by (0.1, 0.7, -0.5) Å", "barrier_eV": {"r²SCAN": 3.54, "HSE06": 3.85, "PBEsol": 3.05}, "migration_dipole_eV": {"r²SCAN": [0.8, -0.3, -2.4, 1.0, 1.7, 1.0], "HSE06": [0.3, -0.2, -3.6, 0.7, 1.2, 0.3], "PBEsol": [0.9, -0.1, -2.2, 0.8, 1.4, 0.8]}, "migration_volume_Å3": {"r²SCAN": -0.7, "HSE06": -2.8, "PBEsol": -0.1}, "slopes_of_the_barrier": {"meV_per_%_of_biaxial_strain": {"(0 0 1)": {"r²SCAN": -17, "HSE06": -18, "PBEsol": -18}}, "meV_per_%_of_strain_under_uniaxial_stress": {"[1 0 0], [1 1 0]": {"r²SCAN": -13, "HSE06": -10, "PBEsol": -12}, "[0 1 0]": {"r²SCAN": 9, "HSE06": 0, "PBEsol": 6}}}, "classical_rates_with_an_assumed_prefactor_of_1e13_per_s": {"at_400_°C": {"log10_of_hops_per_s": {"r²SCAN": -13.5, "HSE06": -15.8, "PBEsol": -9.9}, "factor_at_1_GPa_of_pressure": {"r²SCAN": 1.1, "HSE06": 1.3, "PBEsol": 1.0}, "range_of_the_methods_in_decades": 5.9}}}, "agreement_of_the_methods": "Each of the defect's volumes and slopes has 3 methods. Of the 8 that aren't close to zero, they differ on the sign of 3 (the volume of the lowest form, the volume of the saddle and the uniaxial slope for the barrier on [0 1 0]), and their range is a median 66% of the largest size.", "series_in_r²SCAN": {"hydrostatic_pressure": {"volume_change_%": [-1.5, 0.0, 1.5], "pressure_GPa": [0.62, 0.0, -0.58], "lowest_form": {"mean_distance_from_Cl_to_its_1_nearest_Ge_Å": [2.137, 2.137, 2.137], "mean_distance_from_an_empty_site_of_O_to_its_neighbours_less_any_that_has_left_its_site_Å": [1.744, 1.754, 1.764]}, "saddle": {"mean_distance_from_Cl_to_its_2_nearest_Ge_Å": [2.436, 2.446, 2.456], "mean_distance_from_an_empty_site_of_O_to_its_neighbours_Å": [1.765, 1.768, 1.773]}, "barrier_eV": [3.54, 3.543, 3.545]}, "biaxial_strain_on_(0 0 1)": {"strain_%": [-2.0, -1.0, 0.0, 1.0, 2.0], "stress_GPa": [-1.6, -0.77, 0.0, 0.72, 1.4], "volume_change_per_unit_strain": 1.54, "lowest_form": {"mean_distance_from_Cl_to_its_1_nearest_Ge_Å": [2.134, 2.136, 2.137, 2.138, 2.139], "mean_distance_from_an_empty_site_of_O_to_its_neighbours_less_any_that_has_left_its_site_Å": [1.74, 1.746, 1.754, 1.762, 1.77]}, "saddle": {"mean_distance_from_Cl_to_its_2_nearest_Ge_Å": [2.42, 2.433, 2.446, 2.46, 2.475], "mean_distance_from_an_empty_site_of_O_to_its_neighbours_Å": [1.769, 1.769, 1.768, 1.769, 1.769]}, "barrier_eV": [3.573, 3.559, 3.543, 3.525, 3.504]}, "uniaxial_stress_along_[1 0 0]_unless_another_is_named": {"strain_%": [-1.0, 0.0, 1.0], "stress_GPa": [-0.51, 0.0, 0.51], "volume_change_per_unit_strain": 0.52, "lowest_form": {"direction": ["[0 1 0]", null, "[1 1 0]"], "mean_distance_from_Cl_to_its_1_nearest_Ge_Å": [2.136, 2.137, 2.137], "mean_distance_from_an_empty_site_of_O_to_its_neighbours_less_any_that_has_left_its_site_Å": [1.749, 1.754, 1.753]}, "saddle": {"direction": ["[0 1 0]", null, "[1 0 0]"], "mean_distance_from_Cl_to_its_2_nearest_Ge_Å": [2.448, 2.446, 2.453], "mean_distance_from_an_empty_site_of_O_to_its_neighbours_Å": [1.767, 1.768, 1.768]}, "barrier_eV": [3.556, 3.543, 3.559]}}, "run_times": ["r²SCAN relaxation and search for lower states of the perfect supercell, in the DFT code (126 atoms): 163 s on 8 vCPUs (AMD EPYC).", "r²SCAN relaxation and search for lower states, in the DFT code (125 atoms): 621 s on 8 vCPUs (Intel Xeon).", "r²SCAN relaxations and searches for lower states under strain of the perfect supercell, in the DFT code, 5 runs (126 atoms): 282 to 510 s each on 8 vCPUs (AMD EPYC).", "r²SCAN relaxations and searches for lower states under strain, in the DFT code (125 atoms): 1,090 s on 8 vCPUs (AMD EPYC).", "r²SCAN saddle search and search for lower states, in the DFT code (125 atoms): 793 s on 8 vCPUs (AMD EPYC).", "r²SCAN saddle searches and searches for lower states under strain, in the DFT code (125 atoms): 3,734 s on 8 vCPUs (Intel Xeon).", "HSE06 relaxation and search for lower states of the perfect supercell, in the DFT code (126 atoms): 28 s on one H200.", "HSE06 relaxation and search for lower states, in the DFT code (125 atoms): 30 s on one H100.", "HSE06 saddle search and search for lower states, in the DFT code (125 atoms): 92 s on one H100.", "PBEsol relaxation and search for lower states of the perfect supercell, in the DFT code (126 atoms): 83 s on 8 vCPUs (AMD EPYC).", "PBEsol relaxation and search for lower states, in the DFT code (125 atoms): 130 s on 8 vCPUs (Intel Xeon).", "PBEsol saddle search and search for lower states, in the DFT code (125 atoms): 264 s on 8 vCPUs (Intel Xeon)."]}